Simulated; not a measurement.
{"formula": "BeSiAsP", "space_group": "I2_12_12_1", "property": "point defect", "of": {"defect": "O on As's site"}, "method": {"name": "HSE06 supercell at one k-point, with the atoms held where r²SCAN left them after a search in PBEsol, and corrected for its size", "program": "VASP 6.6.1, with our DFT code for the band gap and the permittivities, and pydefect 0.10.1 for the correction"}, "notes": ["Charges from +1 to −1 were calculated, in a supercell of 48 atoms whose images lie 9.8 Å apart. There, at one mean-value k-point, away from Γ, VASP relaxed eleven defect structures with PBEsol, and then, with r²SCAN, the best at each charge that the defect held. A relaxation stops, often at its first step in the second functional, once it is predicted to gain under 4 meV more in the first or 8 meV in the second, and that gain is counted. One that runs out of steps may have up to 50 meV left. The size correction (after Kumagai and Oba) uses a static permittivity of 10.1 to 10.5 by axis.", "Only the nearest neighbours are listed, so longer bonds may be left out.", "The remaining notes are on the crystal's structure and ground state.", "The gap in r²SCAN is typically 20 to 30% too narrow, by our tests."], "caution": "Some of these results are doubtful; see the notes after them.", "values": {"host_band_gap_eV": 1.53, "stable_charges": [1, 0, -1], "transition_levels": [{"charges": "+1/0", "above_valence_band_eV": 1.11, "below_conduction_band_eV": 0.42}, {"charges": "0/-1", "above_valence_band_eV": 1.11, "below_conduction_band_eV": 0.41}]}, "structure": {"cell": {"a": 5.221, "b": 5.233, "c": 10.416}, "sites": [["Be", "4c", 0, 0.25, 0.119], ["Si", "4c", 0, 0.25, 0.6213], ["As", "4a", 0.7692, 0, 0.25], ["P", "4b", 0.25, 0.0107, 0]], "relaxed_in": "r²SCAN", "starting_structure": "a calculated one from the Open Quantum Materials Database"}, "ground_state": {"method": "r²SCAN", "program": "our DFT code", "energy_above_hull_meV_per_atom": 8, "magnetic_order": "none"}, "notes_on_the_results": {"notes": ["VASP then ran HSE06 on three of the defect's structures and on the perfect cell, with the atoms held. Those are the states that were stable in r²SCAN or might become so, and the hybrid hasn't tested any other charge. The valence-band top is the perfect cell's highest level, moved by r²SCAN's step from its k-point to the true top, and the gap of 1.5 eV is HSE06's by our DFT code.", "As the Fermi level rises through the gap, the defect's charge goes from +1 to 0, then −1. (+1/0) lies 1.11 eV above the valence-band top and 0.42 eV below the conduction-band bottom. (0/−1) lies 1.11 eV above the valence-band top and 0.41 eV below the conduction-band bottom.", "Counting from the valence-band top, the study from r²SCAN's energies, in the same gap, has (+1/0) at 0.99 eV; (0/−1) at 1.14 eV.", "At a charge of +1, it has 2 Si at 1.71 Å, where As had 2 Be at 2.24 Å and 2 Si at 2.34 Å (of which 2 Be are now 3.05 Å away), and lies 0.8 Å off the site. At a charge of 0, with one unpaired electron and 53% of the atoms' spin on one Si, it has 2 Be at 1.74 Å and 1 Si at 1.73 Å, where As had 2 Be at 2.24 Å and 2 Si at 2.34 Å (of which 1 Si is now 2.98 Å away), and lies 0.6 Å off the site. At a charge of −1, it has 2 Be at 1.67 to 1.76 Å and 1 Si at 1.70 Å, where As had 2 Be at 2.24 Å and 2 Si at 2.34 Å (of which 1 Si is now 2.90 Å away), and lies 0.8 Å off the site, and one Be atom has moved 1.0 Å towards the defect's site.", "The charge 0 is stable by only 0.01 eV, which is within this method's error, so it may not be stable at all.", "Another form of this crystal is 5 meV per atom lower, so this one may be unstable to a distortion that this supercell can't hold."], "on_the_method": {"known_error": "Twenty donors' levels were 0.13 eV from measured ones on average, but the eight deeper than 0.1 eV were 0.3 off and the worst 1.2."}}, "run_times": {"this_property": ["Our DFT code, r²SCAN single point (8 atoms, 72 k-points): 6 s on 4 vCPUs (AMD EPYC).", "Our DFT code, HSE06 single point with band energies, 2 runs (8 atoms, 5×5×5 k-mesh): 47 s (bands at 2 k-points) and 49 s (bands at 1 k-point) on 16 vCPUs (AMD EPYC).", "Our DFT code, r²SCAN single point with band energies (8 atoms, 128 k-points, bands at 4 k-points): 9 s on 4 vCPUs (AMD EPYC).", "Our DFT code, r²SCAN DFPT Γ-point phonons, permittivity and Born charges with their ground state (8 atoms, 144 k-points, 9×9×9 k-mesh for the density and further k-points of its own for the field's response): 36 s on 16 vCPUs (AMD EPYC).", "pydefect, finite-size charge corrections, 15 runs: 1 to 3 s each on 4 vCPUs (AMD EPYC), summing to 31 s.", "Its runs, timed or not, include those on the perfect crystal, and the semilocal search for the defect's structures."]}}